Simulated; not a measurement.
{"formula": "BaSrSb2", "space_group": "P-62m", "property": "relaxed structure and formation energy", "method": {"name": "r²SCAN+rVV10", "program": "dft"}, "notes": ["A learned potential took the relaxation's first steps, and DFT finished it. No distortion of lower symmetry was looked for, except any that an order of spins or orbitals brings, so the crystal may be unstable against one.", "The values with spin–orbit coupling rest on a further run, with no atom moved. All the others leave it out.", "The hull is built from a list of measured and predicted phases of these elements, in the same method. Most of those were relaxed by a learned potential and then loosely by DFT, which in a few left the potential's cell as it was.", "A label such as Sb1 counts that element's sites, in the structure's order.", "The formation energy is relative to bcc Ba, fcc Sr (ferromagnetic in r²SCAN+rVV10, unlike the real metal; the moments lower that metal by about 8 meV per Sr atom) and rhombohedral Sb.", "Our list of phases has no other structure of this formula, so none was compared.", "With spin–orbit coupling a gap in r²SCAN+rVV10 is usually too narrow, so it needn't be nearer the real one than the gap without."], "caution": "Some of these results are doubtful; see the notes after them.", "structure": {"cell": {"a": 9.018, "c": 6.819}, "sites": [["Ba", "3f", 0.3526, 0, 0], ["Sr", "3g", 0.6843, 0, 0.5], ["Sb", "2e", 0, 0, 0.2154], ["Sb", "4h", "1/3", "2/3", 0.2887]], "relaxed_in": "r²SCAN+rVV10", "before_relaxation": {"source": "a calculated one from the Open Quantum Materials Database", "space_group": "P-62m", "cell": {"a": 9.137, "c": 6.782}, "sites": [["Ba", "3f", 0.3481, 0, 0], ["Sr", "3g", 0.6802, 0, 0.5], ["Sb", "2e", 0, 0, 0.2228], ["Sb", "4h", "1/3", "2/3", 0.2845]]}}, "values": {"formation_energy_eV_per_atom": -1.19, "energy_above_hull_meV_per_atom": 14, "cohesive_energy_eV_per_atom": 3.63, "band_gap_eV": 0.34, "gap_is_direct": false, "least_direct_gap_eV": 0.85, "density_g_per_cm3": 4.86, "volume_Å3_per_atom": 40.02, "magnetic_order": "none", "formation_energy_with_spin_orbit_eV_per_atom": -1.192, "band_gap_with_spin_orbit_eV": 0.17, "least_direct_gap_with_spin_orbit_eV": 0.83, "dimensions_of_bonding": 3, "is_polar": false, "nearest_neighbours_Å": {"Sb–Sb": 2.88, "Sr–Sb": 3.41, "Ba–Sb": 3.5}, "neighbours": {"Ba": "6 Sb (2 at 3.50 and 4 at 3.52 Å)", "Sr": "6 Sb (4 at 3.41 and 2 at 3.45 Å)", "Sb1": "1 Sb at 2.94 Å, 3 Sr at 3.45 Å and 3 Ba at 3.50 Å", "Sb2": "1 Sb at 2.88 Å, 3 Sr at 3.41 Å and 3 Ba at 3.52 Å"}, "lowest_mixture_of_other_formulas": [{"formula": "Ba2Sr3Sb4", "space_group": "P2_1/c", "share_of_atoms": 0.562, "formation_energy_eV_per_atom": -1.295, "structure_is_by_analogy": true}, {"formula": "Ba2Sb3", "space_group": "P2_1/c", "share_of_atoms": 0.312, "formation_energy_eV_per_atom": -1.057, "structure_is_from": "the Materials Project"}, {"formula": "SrSb", "space_group": "P-62m", "share_of_atoms": 0.125, "formation_energy_eV_per_atom": -1.161, "structure_is_by_analogy": true}], "energy_above_that_mixture_meV_per_atom": 14}, "notes_on_the_results": {"notes": ["With a gap as narrow as this crystal's, r²SCAN+rVV10 can put the wrong valley lowest, as it does in Ge.", "The relaxed crystal is itself among the listed phases, one from OQMD.", "No moments survive from a start with parallel spins.", "The band gap is indirect, from Γ to A. The least direct gap lies at H.", "In r²SCAN+rVV10, a gap as narrow as this crystal's is often half the real one, or less."], "on_the_method": {"known_error": "On compounds with a large volume per atom in our tests, it missed measured formation enthalpies by 0.06 eV per atom and volumes by 1.7% on average. Its competing phases and elements may have used any of our builds. Put on one zero, their energies agreed within 0.13 meV per atom in nine of ten, but about one magnetic run in fifty ended in another state."}}, "run_times": {"relaxation_and_ground_state": ["The learned potential PET-MAD, first guess at the structure, which DFT may not use (12 atoms): 12 s on 4 vCPUs (AMD EPYC).", "r²SCAN+rVV10 single point, 2 runs (12 atoms, 36 k-points): 17 s and 31 s (spin-polarised) on 4 vCPUs (AMD EPYC).", "r²SCAN+rVV10 relaxation, 2 runs (12 atoms): 15 s (96 k-points, 5 steps) and 19 s (80 k-points, 7 steps) on 16 vCPUs (AMD EPYC).", "r²SCAN+rVV10 single point with band energies (12 atoms, 80 k-points, bands at 35 k-points): 13 s on 16 vCPUs (AMD EPYC).", "r²SCAN+rVV10 single point with band energies (12 atoms, 80 k-points, bands at 9 k-points): 25 s on 4 vCPUs (AMD EPYC).", "r²SCAN+rVV10+SOC single point with band energies, 2 runs (12 atoms, 36 k-points): 20 s (bands at 8 k-points) and 21 s (with a search for the band edges over many further k-points) on 16 vCPUs (AMD EPYC).", "Together these used 29 vCPU-minutes."]}}